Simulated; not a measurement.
{"formula": "CsRb3Br4", "space_group": "Cmmm", "property": "effective masses", "method": {"name": "r²SCAN+rVV10 without spin–orbit coupling or phonons, as the bare bands' conductivity masses, averaged over each edge's carriers at 300 K", "program": "The DFT code and BoltzTraP2 26.3.1", "known_error": "We have no test on bands as narrow as its holes', whose masses depend strongly on the functional, and whose real carriers often hop as small polarons, while in our tests the electrons' masses of 12 semiconductors were 8% off HSE06's."}, "notes": ["A carrier's mass is the harmonic mean over directions.", "The distance to the next band is the least at one k-point, among the states within 0.1 eV of the edge.", "The remaining notes are on the crystal's structure and ground state.", "The gap of a halide in r²SCAN+rVV10 is typically 25 to 35% too narrow, by our tests."], "values": {"electron_mass_mₑ": 0.39, "electron_density_of_states_mass_mₑ": 0.38, "effective_density_of_conduction_states_at_300_K_per_cm3": 5.9e+18, "conduction_bottom_at": "Γ", "distance_to_the_next_conduction_band_eV": 0.82, "hole_mass_mₑ": 3.2, "hole_masses_by_direction_mₑ": {"along c": 2.7, "along a": 2.9, "along b": 4.4}, "hole_density_of_states_mass_mₑ": 7.0, "effective_density_of_valence_states_at_300_K_per_cm3": 4.7e+20, "valence_top_at": "Γ", "distance_to_the_next_valence_band_eV": 0.0}, "structure": {"cell": {"a": 9.838, "b": 13.892, "c": 4.904}, "sites": [["Cs", "2a", 0, 0, 0], ["Rb", "2b", 0.5, 0, 0], ["Rb", "4f", 0.25, 0.25, 0.5], ["Br", "4h", 0.2608, 0, 0.5], ["Br", "4i", 0, 0.2553, 0]], "relaxed_in": "r²SCAN+rVV10", "starting_structure": "a calculated one from the Alexandria database"}, "ground_state": {"method": "r²SCAN+rVV10", "program": "dft", "energy_above_hull_meV_per_atom": 18, "magnetic_order": "none"}, "run_times": {"this_property": ["r²SCAN+rVV10 single point with band energies (8 atoms, 32 k-points, bands at 33 k-points): 10 s on 4 vCPUs (Intel Xeon).", "r²SCAN+rVV10 single point with band energies, 5 runs (8 atoms, 32 k-points): from 6 s to 15 s (both of those: bands at 320 k-points) on 16 vCPUs, summing to 48 s.", "BoltzTraP2, band interpolation and Boltzmann transport (8 atoms, 11 bands, 506 irreducible k-points): 12 s on 4 vCPUs (AMD EPYC).", "Together these used 14 vCPU-minutes."]}}